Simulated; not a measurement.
{"formula": "Cs2RbYF6", "space_group": "Fm-3m", "property": "surface energy and band edges", "of": {"face": "(2 1 1)", "termination": "F, with 2 F at 0.88 Å and Cs2RbY at 1.77 Å beneath it as cut"}, "method": {"name": "r²SCAN on a slab", "program": "dft"}, "notes": ["The cut isn't flat, but goes round some atoms.", "The cut breaks 21.0 Cs–F (3.42 Å) and 7.0 Rb–F (2.66 Å) bonds per nm², for the two new faces together.", "The slab is bare and stoichiometric. A learned potential (PET-OMat) chose its cut and starting positions, from which r²SCAN relaxed it, with its middle held.", "The remaining notes are on the crystal's structure and ground state.", "A real form can lie above another if it is made at high pressure or temperature. DFT can also misrank two forms, as r²SCAN puts rutile above anatase, and hcp Co above bcc.", "The gap of a halide in r²SCAN is typically 25 to 35% too narrow, by our tests."], "caution": "Some of these results are doubtful; see the notes after them.", "structure": {"cell": {"a": 9.652}, "sites": [["Cs", "8c", 0.25, 0.25, 0.25], ["Rb", "4a", 0, 0, 0], ["Y", "4b", 0.5, 0.5, 0.5], ["F", "24e", 0.2758, 0, 0]], "relaxed_in": "r²SCAN", "starting_structure": "a measured one from the Crystallography Open Database", "slab": {"atoms": 60, "thickness_A": 11.8, "surface_cell": {"a": 6.83, "b": 16.72, "gamma": 90.0}}}, "values": {"surface_energy_J_per_m2": null, "ionisation_energy_eV": null, "electron_affinity_eV": null}, "ground_state": {"method": "r²SCAN", "program": "dft", "energy_above_hull_meV_per_atom": 11, "magnetic_order": "none"}, "notes_on_the_results": {"notes": ["More than 3.5 Å below the face, neighbouring atoms move 0.7 Å against each other as the slab relaxes, so it may no longer be a piece of this crystal. So its figures are unreliable, and none is given as a value.", "The remaining notes are on the crystal's structure and ground state.", "The crystal lies 11 meV per atom above another structure of this formula, one from Alexandria in space group P-1."], "on_the_method": {"known_error": "None applies, since it gives no value."}}, "run_times": {"this_property": ["The learned potential PET-OMat, first guess at the structure, which DFT may not use (10 atoms): 11 s on 4 vCPUs (Intel Xeon).", "The learned potential PET-OMat, screening and relaxations of candidate slabs, 5 runs (at most 128 atoms): from 3.1 min to 7.2 min (both of those: 1 face) on 16 vCPUs, summing to 23 min.", "r²SCAN single point, 17 runs: from 17 s (20 atoms, 36 k-points) to 5.2 min (80 atoms, 32 k-points, cell with vacuum) on 16 vCPUs, summing to 27 min.", "r²SCAN single point, 6 runs (10 atoms): from 8 s (81 k-points) to 2.1 min (1,472 k-points) on 4 vCPUs (AMD EPYC), summing to 4.3 min.", "r²SCAN single point (10 atoms, 108 k-points): 6 s on 4 vCPUs (AMD EPYC).", "r²SCAN relaxation in a fixed cell, 8 runs (cell with vacuum): from 25 s (50 atoms, 4 k-points, 5 steps) to 97 s (80 atoms, 4 k-points, 7 steps) on 16 vCPUs, summing to 7.6 min.", "r²SCAN single point with band energies, 3 runs (cell with vacuum): from 76 s (90 atoms, 6 k-points, bands at 14 k-points) to 84 s (80 atoms, 6 k-points, bands at 14 k-points) on 16 vCPUs (AMD EPYC), summing to 4.0 min.", "r²SCAN single point with band energies (10 atoms, 3×3×3 k-mesh, bands at 1 k-point): 5 s on 4 vCPUs (AMD EPYC).", "HSE06 single point with band energies (10 atoms, 3×3×3 k-mesh, bands at 1 k-point): 7 s on 16 vCPUs (AMD EPYC).", "HSE06 single point (50 atoms, 4 k-points, cell with vacuum): 96 s on 16 vCPUs (AMD EPYC).", "Together these used 17 vCPU-hours.", "These runs were for 8 cuts of its faces together."]}}